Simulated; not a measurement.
{"formula": "FeSb2S4", "space_group": "Pnma", "property": "a calculation that gave no result", "of": "relaxed structure and ground state", "method": {"name": "OFR2", "program": "VASP 6.6.1", "in_general": "The crystal is relaxed with density functional theory in VASP, a plane-wave PAW code, using OFR2, a meta-GGA functional that takes the density's Laplacian in place of the orbitals' kinetic energy, with spin. DFT starts from a learned potential's guess (PET-MAD or PET-OMat) where that lies near the starting structure, and from the starting structure too where the guess goes far. A few collinear magnetic orders are tried wherever a moment survives, and the relaxation keeps the starting symmetry unless such an order lowers it. All this is at 0 K, for perfectly ordered crystals, without zero-point energy, spin–orbit coupling, a Hubbard U or long-range dispersion forces. VASP gives the energies, forces and stresses, and our own optimiser moves the atoms and the cell, with the stress corrected for the finite cutoff. In our tests 14 of 17 magnets with up to four atoms gave a result, for 4 to 38 core-hours each, and most larger ones hadn't after three hours on 16 CPUs. Its stress missed its energy's slope by enough to move the volumes of elemental H, Mn and Fe by 4 to 5%, and its forces on Zr were noisy by up to 0.08 eV/Å. Two elements that it doesn't take here converged in it to energies that seem too low by over 0.1 eV per atom, and a compound could do the same."}, "notes": ["Its times may leave out other runs that it had begun."], "structure": {"relaxed_in": null, "starting_structure": "a measured one from the Crystallography Open Database", "before_relaxation": {"space_group": "Pnma", "cell": {"a": 11.401, "b": 3.758, "c": 14.148}, "sites": [["Fe", "4c", 0.1834, 0.25, 0.1652], ["Sb", "4c", 0.0388, 0.25, 0.6145], ["Sb", "4c", 0.3554, 0.25, 0.4371], ["S", "4c", 0.078, 0.25, 0.3158], ["S", "4c", 0.1955, 0.25, 0.7298], ["S", "4c", 0.2764, 0.25, 0.0055], ["S", "4c", 0.4506, 0.25, 0.5954]]}}, "notes_on_the_results": {"notes": ["It was stopped before it finished."]}, "run_times": {"this_calculation": ["The learned potential PET-OMat, first guess at the structure, which DFT may not use (28 atoms): 8 s on 4 vCPUs (Intel Xeon).", "VASP, OFR2 single point (28 atoms, 8 k-points, spin-polarised, light settings): 9.0 min on 16 vCPUs (AMD EPYC).", "The learned potential PET-OMat, finite-difference Hessian to precondition DFT's relaxation (28 atoms): 13 s on 4 vCPUs (AMD EPYC).", "VASP, OFR2 relaxation, unfinished (28 atoms, 20 k-points, spin-polarised): 10 h on 32 vCPUs (AMD EPYC).", "Together these used 322 vCPU-hours."]}}